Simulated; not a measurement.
{"formula": "MgHgCd2S4", "space_group": "I-42m", "property": "Seebeck coefficient against doping and temperature", "of": {"carriers": "electrons"}, "method": {"name": "Boltzmann equation at a constant relaxation time, on HSE06's bands with spin–orbit coupling, as our own script fitted them to its levels and r²SCAN's", "program": "The DFT code and BoltzTraP2 26.3.1"}, "notes": ["BoltzTraP2 interpolated the bands from 141 k-points that symmetry leaves distinct, and misses further points near the edges by about 2 meV.", "Each mass is that of one parabolic band with as many electrons and the same conductivity or Seebeck coefficient.", "The values without an axis are for grains of all orientations side by side.", "While one sign of carrier conducts, the coefficient depends on how the relaxation time changes with energy, and not on its length. The second set of values has scattering in proportion to the density of states, which in doped crystals missed measurements by more, nearly always falling short, and sometimes had the wrong sign.", "The highest power factor is sought among the dopings of 10¹⁷ to 10²¹ per cm³ that give the coefficient the carriers' own sign, and leave the Fermi level within 0.5 eV of the gap.", "Doping only moves the Fermi level in the static crystal's bands, which is crude at 10²¹ per cm³. Phonon drag and polarons are left out, and whether the crystal can be so doped or so heated isn't calculated.", "The remaining notes are on the crystal's structure and ground state.", "The gap in r²SCAN+rVV10 is typically 20 to 30% too narrow, by our tests."], "caution": "Some of these results are doubtful; see the notes after them.", "structure": {"cell": {"a": 5.8, "c": 11.644}, "sites": [["Mg", "2a", 0, 0, 0], ["Hg", "2b", 0, 0, 0.5], ["Cd", "4d", 0, 0.5, 0.25], ["S", "8i", 0.2409, 0.2409, 0.1227]], "relaxed_in": "r²SCAN+rVV10", "starting_structure": "a calculated one from the Alexandria database"}, "values": {"net_doping_per_cm3": [1e+18, 1e+19, 1e+20, 1e+21], "seebeck_coefficient_microvolt_per_K": {"300 K": [-288, -116, -31, null], "600 K": [-377, -190, -61, null], "900 K": [-432, -241, -89, null]}, "seebeck_coefficient_with_scattering_by_density_of_states_microvolt_per_K": {"300 K": [-238, -79, -12, null], "600 K": [-324, -142, -27, null], "900 K": [-376, -186, -44, null]}, "seebeck_coefficient_by_axis_microvolt_per_K": {"a": {"300 K": [-288, -116, -31, null], "600 K": [-378, -190, -61, null], "900 K": [-433, -241, -90, null]}, "c": {"300 K": [-287, -116, -31, null], "600 K": [-377, -190, -61, null], "900 K": [-432, -240, -89, null]}}, "conductivity_over_relaxation_time_1e18_per_ohm_m_s": {"300 K": [0.14, 1.3, 11, null], "600 K": [0.13, 1.3, 10, null], "900 K": [0.12, 1.2, 10, null]}, "conductivity_over_relaxation_time_by_axis_1e18_per_ohm_m_s": {"a": {"300 K": [0.14, 1.3, 11, null], "600 K": [0.13, 1.3, 11, null], "900 K": [0.12, 1.2, 10, null]}, "c": {"300 K": [0.13, 1.3, 10, null], "600 K": [0.13, 1.2, 10, null], "900 K": [0.12, 1.2, 9.7, null]}}, "fermi_level_above_the_conduction_band_bottom_eV": {"300 K": [-0.02, 0.07, 0.34, null], "600 K": [-0.1, 0.05, 0.33, null], "900 K": [-0.2, 0.0, 0.32, null]}, "conductivity_mass_in_electron_masses": {"300 K": [0.21, 0.21, 0.27, null], "600 K": [0.22, 0.22, 0.27, null], "900 K": [0.23, 0.24, 0.28, null]}, "seebeck_mass_in_electron_masses": {"300 K": [0.2, 0.2, 0.22, null], "600 K": [0.2, 0.2, 0.22, null], "900 K": [0.21, 0.21, 0.23, null]}, "highest_power_factor_over_relaxation_time_1e10_W_per_m_K2_s": {"300 K": 1.8, "600 K": 4.9, "900 K": 8.7}, "doping_at_that_power_factor_per_cm3": {"300 K": 8e+18, "600 K": 2e+19, "900 K": 4e+19}, "seebeck_coefficient_at_that_power_factor_microvolt_per_K": {"300 K": -133, "600 K": -136, "900 K": -136}, "gap_of_these_bands_eV": 2.21}, "ground_state": {"method": "r²SCAN+rVV10", "program": "dft", "energy_above_hull_meV_per_atom": 29, "magnetic_order": "none"}, "notes_on_the_results": {"notes": ["The bands are r²SCAN's, corrected by a fit to HSE06's own levels at 53 k-points. Near the edges the fit misses a point that is left out of it by about 4 meV, on average.", "The bands have a gap of 2.21 eV, against a gap of 1.64 eV in r²SCAN with spin–orbit coupling.", "Within 0.3 eV of their bottom, the conduction bands have minima at Γ (one valley).", "A null Seebeck coefficient at one doping is where the Fermi level would lie over 0.5 eV beyond the gap, which wasn't calculated."], "on_the_method": {"known_error": "In our only tests with gaps over 1 eV in r²SCAN, on three oxides and TiCoSb, whose gaps reach 2.2 eV, it fell short of all 14 measured coefficients, typically by a third."}}, "run_times": {"this_property": ["r²SCAN single point, 2 runs (8 atoms): 6 s (75 k-points) and 14 s (200 k-points) on 4 vCPUs (Intel Xeon 6975P-C).", "r²SCAN single point with band energies, 2 runs (8 atoms, 75 k-points): 8 s (bands at 3 k-points) and 12 s (bands at 49 k-points) on 4 vCPUs.", "r²SCAN+SOC single point with band energies, 3 runs (8 atoms, 75 k-points): from 9 s (bands at 27 k-points) to 18 s (bands at 87 k-points) on 16 vCPUs (AMD EPYC), summing to 38 s.", "r²SCAN+SOC single point with band energies, 3 runs (8 atoms, 75 k-points): from 15 s (bands at 5 k-points) to 27 s (bands at 7 k-points) on 4 vCPUs, summing to 64 s.", "Gaussian-process model of a hybrid's correction to the bands, 3 runs: 1 to 2 s each on 4 vCPUs (Intel Xeon), summing to 4 s.", "HSE06+SOC single point with band energies, 2 runs (8 atoms, 16 k-points, light settings): 2.3 min (bands at 20 k-points) and 3.0 min (bands at 28 k-points) on 16 vCPUs (AMD EPYC).", "BoltzTraP2, band interpolation and Boltzmann transport (8 atoms, 14 bands, 141 irreducible k-points): 9 s on 4 vCPUs (Intel Xeon).", "BoltzTraP2, band interpolation and search for valleys (8 atoms, 14 bands, 141 irreducible k-points): 8 s on 4 vCPUs (Intel Xeon).", "Together these used 1.7 vCPU-hours."]}}